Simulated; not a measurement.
{"formula": "Rb2Sc2HfTe6", "space_group": "C2/m", "property": "Bader charges", "method": {"name": "r²SCAN+rVV10, with Bader's analysis of the density", "program": "our DFT code", "known_error": "In our tests on over 100 crystals, our DFT code's and VASP's mean charges of an element differed by 0.01 e in the median, and by about 0.3 e at most, in perchlorates, where our DFT code's match a calculation with all the electrons."}, "notes": ["A Bader charge is not an oxidation state: in a salt it's usually smaller, and in an alloy it also counts how the atoms share the space.", "Our own script averages the atoms' charges, and gives any maximum of the density on a bond between two like atoms of a non-metal or metalloid to those atoms.", "The values leave out spin–orbit coupling.", "The remaining notes are on the crystal's structure and ground state.", "Without spin–orbit coupling, a narrow gap in r²SCAN+rVV10 of a compound of Sb, Te, Hg or Tl can be too wide as well as too narrow.", "With spin–orbit coupling a gap in r²SCAN+rVV10 is usually too narrow, so it needn't be nearer the real one than the gap without."], "values": {"mean_charges_e": {"Rb": 0.79, "Sc": 1.7, "Hf": 1.9, "Te": -1.15}, "mean_basin_volumes_Å3": {"Rb": 30.1, "Sc": 11.8, "Hf": 15.0, "Te": 46.3}}, "structure": {"cell": {"a": 7.226, "b": 12.522, "c": 8.974, "beta": 105.89}, "sites": [["Rb", "4g", 0, 0.1676, 0], ["Sc", "4h", 0, 0.3319, 0.5], ["Hf", "2c", 0, 0, 0.5], ["Te", "4i", 0.2674, 0, 0.3093], ["Te", "8j", 0.2318, 0.1629, 0.6922]], "relaxed_in": "r²SCAN+rVV10", "starting_structure": "a calculated one from the Alexandria database"}, "ground_state": {"method": "r²SCAN+rVV10", "program": "our DFT code", "energy_above_hull_meV_per_atom": 0, "magnetic_order": "none"}, "notes_on_the_results": {"notes": ["The basins leave out 4% of the cell, where the density is under 0.001 electrons per bohr³."]}, "run_times": {"this_property": ["Our DFT code, r²SCAN+rVV10 single point with Bader charges (11 atoms, 100 k-points): 18 s on 16 vCPUs (Intel Xeon)."]}}